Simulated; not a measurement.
{"formula": "CaPdSn4", "space_group": "P2_1/m", "property": "Mössbauer parameters", "of": {"nucleus": "119Sn"}, "method": {"name": "r²SCAN", "program": "dft", "known_error": "In our tests its isomer shifts missed 27 measured ones by 0.12 mm/s on average, and its splittings were typically a quarter off, and too large for tin(II)."}, "notes": ["The parameters are for atoms at rest. Velocities are for the γ ray of 23.87 keV. The splitting has the sign of eQVzz, for the excited level's tabulated quadrupole moment Q of −132 mb (Stone, IAEA, INDC(NDS)-0833, 2021). A site's number counts its element's sites in the structure's order.", "The isomer shift is against CaSnO₃ or SnO₂, from the density at the nucleus by a straight line that is fitted to the measured shifts of 27 sites. How well it ranks similar crystals hasn't been tested.", "Spin–orbit coupling is left out, which can move the gradients at and beside Sn. In our tests it moved some heavy elements' by next to nothing, and Bi's in Bi₂Se₃ by over half.", "The remaining notes are on the crystal's structure and ground state.", "r²SCAN puts grey tin, the reference for Sn, about 0.1 eV per atom too far below white tin, the metal (against the real difference in Mehl et al., arXiv:2010.07168). So a metal's formation energy can be about 0.1 eV too high for each Sn atom, as our fit to measured intermetallics also finds, with a wide scatter. That changes its energy above the hull only where elemental Sn is a competing phase."], "structure": {"cell": {"a": 4.507, "b": 7.423, "c": 9.231, "beta": 103.63}, "sites": [["Ca", "2e", 0.3686, 0.25, 0.7476], ["Pd", "2e", 0.7109, 0.25, 0.4164], ["Sn", "2a", 0, 0, 0], ["Sn", "2e", 0.5582, 0.25, 0.117], ["Sn", "4f", 0.1895, 0.035, 0.3736]], "relaxed_in": "r²SCAN", "starting_structure": "a calculated one from the Alexandria database"}, "values": {"sites": {"Sn1": {"isomer_shift_mm_per_s": 2.57, "quadrupole_splitting_mm_per_s": 0.57, "Vzz_1e21_V_per_m2": -6.73, "asymmetry": 0.32, "Vzz_axis": "at 42° to its shortest bond (to Sn)"}, "Sn2": {"isomer_shift_mm_per_s": 2.54, "quadrupole_splitting_mm_per_s": 0.99, "Vzz_1e21_V_per_m2": -12.0, "asymmetry": 0.11, "Vzz_axis": "towards a neighbouring Pd"}, "Sn3": {"isomer_shift_mm_per_s": 2.26, "quadrupole_splitting_mm_per_s": -0.91, "Vzz_1e21_V_per_m2": 11.0, "asymmetry": 0.09, "Vzz_axis": "at 90° to its shortest bond (to Pd)"}}, "mean_isomer_shift_mm_per_s": 2.41}, "ground_state": {"method": "r²SCAN", "program": "dft", "energy_above_hull_meV_per_atom": 86, "magnetic_order": "none"}, "notes_on_the_results": {"notes": ["At Sn1, a coarser mesh of k-points changes the quadrupole splitting by 0.03 mm/s.", "By Löwdin's projections, Sn1's valence shell holds 1.58 s and 2.55 p electrons, of which the p orbital along the axis of Vzz holds 0.89 electrons, and the two across it 0.83 each on average; Sn2's valence shell holds 1.57 s and 2.51 p electrons, of which the p orbital along the axis of Vzz holds 0.94 electrons, and the two across it 0.79 each on average; Sn3's valence shell holds 1.51 s and 2.69 p electrons, of which the p orbital along the axis of Vzz holds 0.80 electrons, and the two across it 0.94 each on average. These counts move charge from anions to cations, so they compare only between sites with like neighbours, and to about 0.03 electron. In our tests an imbalance of under 0.2 electron followed the gradient poorly. In a few test crystals an s electron was worth about +3.6 mm/s of shift, and a p electron −0.4."]}, "run_times": {"this_property": ["r²SCAN single point with electric field gradients, 2 runs (12 atoms): 15 s (330 k-points) and 25 s (672 k-points) on 16 vCPUs (AMD EPYC).", "r²SCAN single point (12 atoms, 330 k-points): 33 s on 16 vCPUs (Intel Xeon).", "Together these used 19 vCPU-minutes."]}}